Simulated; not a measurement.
{"formula": "Ca3Ru2O7", "space_group": "Cmc2_1", "property": "orbital make-up of the electronic states", "method": {"name": "r²SCAN, with Löwdin's projections of the states", "program": "our DFT code", "known_error": "In our tests on 61 crystals, our DFT code and VASP agreed within 0.05 eV on a centre and 1 point on a share nine times in ten, but another choice of orbitals often changes a share by 10 to 60% of itself, and typically moves a centre by 0.1 eV, or by 0.3 for an early metal's d and 0.7 for a metal's p."}, "notes": ["Our DFT code projects the states on free atoms' orbitals, made orthogonal by Löwdin's method, and our own script averages over energy, so counts and shares are approximate.", "A shell's centre is the mean energy of the middle 80% of its filled states, over all its element's atoms, and its marks are the means around their 10% and 90% points. Its count includes its share of the bonds, so a formally empty shell has one too.", "What a shell has below the lowest energy that is counted, as in the 2s bands of N, O and F, is left out, so its count can be short.", "Energies are from the Fermi level, and states are counted down to −12 eV. A shell may have gaps between its marks, so its centre is a mean and needn't be a level. Weight in a distant band can pull a mark far out, and the centre too.", "Densities of states are of both spins, and are converged to about 5%, except beside narrow peaks and in dips. Those at the Fermi level are averaged over about 0.1 eV, so beside a steep edge they take in its tail.", "The rest of the states lies in shells that aren't named, such as most elements' outer s, or in no orbital, as between the atoms. Most metals' empty p shells aren't projected on, so their neighbours' counts and shares take in part of that weight.", "The empty d shell of Ca is projected on for the shares, and not for the counts.", "The d shell of Ca is wide enough to take in part of the neighbours' states, so its weight at the Fermi level can be too high.", "The remaining notes are on the crystal's structure and ground state.", "Without a U, r²SCAN can turn an insulating oxide or halide with moments into a metal.", "r²SCAN can give a metal moments that are too large, or that the real one lacks, and can choose the wrong order."], "caution": "The crystal's structure or ground state is in some doubt; see the notes after the results.", "values": {"filled_shells": {"Ru 4d": {"electrons_per_atom": 5.9, "centre_eV": -4.13, "lower_mark_eV": -7.3, "upper_mark_eV": -0.7}, "O 2p": {"electrons_per_atom": 5.1, "centre_eV": -4.33, "lower_mark_eV": -6.9, "upper_mark_eV": -2.2}}, "states_at_the_fermi_level_per_eV_per_atom": 0.3, "mean_states_per_eV_per_atom_in_ranges_from_the_fermi_level": {"−1.5 to 0 eV": 0.35, "−0.3 to 0 eV": 0.17, "0 to 0.3 eV": 0.34, "0 to 1.5 eV": 0.25}, "shares_at_the_fermi_level_percent": {"Ru 4d": 67, "O 2p": 28, "Ca 3d": 2, "the rest": 3}, "states_at_the_fermi_level_per_eV_per_atom_of_its_element": {"Ca 3d": 0.029, "Ru 4d": 1.21, "O 2p": 0.14}}, "structure": {"cell": {"a": 19.456, "b": 5.373, "c": 5.548}, "sites": [["Ca", "4a", 0, 0.2339, 0], ["Ca", "8b", 0.1883, 0.2431, 0.1151], ["Ru", "8b", 0.0988, 0.2525, 0.5595], ["O", "4a", 0, 0.3379, 0.5803], ["O", "8b", 0.0806, 0.052, 0.26], ["O", "8b", 0.1169, 0.4503, 0.8541], ["O", "8b", 0.1986, 0.1795, 0.5381]], "relaxed_in": "r²SCAN", "starting_structure": "a calculated one from the Materials Project"}, "ground_state": {"method": "r²SCAN", "program": "our DFT code", "energy_above_hull_meV_per_atom": 7, "magnetic_order": "ferromagnetic", "kind_of_order_is_decided_in_this_method": false}, "notes_on_the_results": {"notes": ["Within 1.5 eV of the Fermi level the density of states, per eV and atom and averaged over about 0.1 eV, is highest (0.53) at −1.20 eV. It stays above half of that from −1.53 to −0.63 eV. Within 1.5 eV of the Fermi level it is lowest (0.059) at +1.10 eV.", "The remaining notes are on the crystal's structure and ground state.", "Learned potentials relaxed some other structures of this formula and put them higher, and DFT didn't calculate them, so one may still be lower.", "The magnetic order is undecided, since the lowest states are too close to rank with confidence.", "The ground state leaves out spin–orbit coupling, which is strong on Ru, and can change or remove the moments, and with them the order and any gap."]}, "run_times": {"this_property": ["Our DFT code, r²SCAN single point with density of states, 2 runs (24 atoms, 7×7×7 k-mesh, 2,028-point k-mesh for the density of states, spin-polarised): 4.0 to 10 min each on 16 vCPUs (AMD EPYC).", "Of these, the runs added for the analysis of the shells used 2.8 vCPU-hours.", "Of these, the runs added for the analysis of the Fermi level used 64 vCPU-minutes."]}}